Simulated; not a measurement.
{"formula": "Pd2Al3", "space_group": "P-3m1", "property": "core-level shift in X-ray photoemission", "of": {"line": "Pd 3d", "reference": "palladium, in space group 225"}, "method": {"name": "r²SCAN without spin–orbit coupling, with a core electron lifted to the Fermi level on one atom in a supercell of 40 atoms, and the valence electrons relaxed (ΔSCF). Our own script subtracts the reference crystal's result", "program": "VASP 6.6.1", "known_error": "In our tests on 43 lines of metals it missed the measured shifts by 0.3 eV on average, and Pd's and Pt's in intermetallics were about 0.6 too high."}, "notes": ["A positive shift is a higher binding energy than the reference's. The initial-state part is from the level's depth in the ground state, and the screening part is positive where the hole is screened less well than in the reference. Satellites, vibrations and surfaces are left out.", "The level's depth is from the crystal's own cell, and the screening part from two runs of the supercell with the same settings, with the hole and without. There the hole's atom is a species of its own, and the others may have softer PAW files.", "The reference was calculated at its measured structure."], "values": {"binding_energy_from_the_fermi_level_eV": 337.45, "binding_energy_shift_eV": 2.37, "initial_state_part_eV": 1.57, "screening_part_eV": 0.79, "counted_from": "the Fermi level", "reference_counted_from": "the Fermi level"}, "structure": {"cell": {"a": 4.219, "c": 5.158}, "sites": [["Pd", "2d", "1/3", "2/3", 0.1572], ["Al", "1a", 0, 0, 0], ["Al", "2d", "1/3", "2/3", 0.6458]], "relaxed_in": "r²SCAN", "starting_structure": "a calculated one from the Materials Project"}, "ground_state": {"method": "r²SCAN", "program": "our DFT code", "energy_above_hull_meV_per_atom": 0, "magnetic_order": "none"}, "run_times": {"this_property": ["VASP, r²SCAN ground state with its core levels, 2 runs: 15 s (1 atom, 24×24×24 k-mesh) and 50 s (5 atoms, 1,152 k-points) on 16 vCPUs (AMD EPYC).", "VASP, r²SCAN ΔSCF core-level binding energy from a ground state and a core-hole run, 2 runs: 4.3 min (40 atoms, 36 k-points) and 4.9 min (27 atoms, 4×4×4 k-mesh) on 16 vCPUs.", "Together these used 2.7 vCPU-hours.", "Its runs, timed or not, include those on its reference."]}}